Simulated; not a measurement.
{"title": "HCl breaking the Ge–Si dimer bond of (*Si)₂(*SiH)GeH, on Si₀.₅Ge₀.₅(100)-(2×1), with one H on each dimer atom, at site 3", "sort": "cleavage of a dimer bond", "process": "chemical etching, by neutral molecules or atoms in a vacuum, with no ions, light or solvent", "equation": "(*Si)₂(*SiH)GeH + HCl(g) → (*Si)₂GeHCl + *SiH₂", "notation": "A star marks an atom that is bound to the rest of the solid, a dot a dangling bond, and (g) one molecule or atom in the gas.", "surface": "Si₀.₅Ge₀.₅(100)-(2×1), with one H on each dimer atom.", "molecules": ["HCl, hydrogen chloride"], "series": [{"series": "A molecule breaks one of a surface atom's bonds (the proton's relay: none; the surface: Si₀.₅Ge₀.₅(100)-(2×1), with one H on each dimer atom; the site: 3; the bond: to *SiH (a dimer bond); the atom's end groups: H; the atom's bonds to the solid: 3)", "what_changes": "the etchant", "here": "HCl"}, {"series": "A molecule breaks one of a surface atom's bonds (the etchant: HCl; the proton's relay: none; the surface: Si₀.₅Ge₀.₅(100)-(2×1), with one H on each dimer atom; the site: 3; the atom's end groups: H; the atom's bonds to the solid: 3; the kind of bond: one to the solid)", "what_changes": "the bond", "here": "to *SiH (a dimer bond)"}, {"series": "A molecule breaks one of a surface atom's bonds (the etchant: HCl; the proton's relay: none; the atom's end groups: H; the atom's bonds to the solid: 3; the kind of bond: one to the solid)", "what_changes": "the surface and its site, and where an atom has unlike bonds the one that breaks", "here": "Si₀.₅Ge₀.₅(100)-(2×1), with one H on each dimer atom; site 3; (*Si)₂(*SiH)GeH; bond to *SiH (a dimer bond)"}], "method": {"slab": "The slab was cut from the bulk crystal, with 7 atomic layers and an H-capped back. The lowest 2 layers and their H are held. For this record DFT relaxed all but the 32 held atoms of the slab's 80 (Ge₂₈Si₂₈H₂₄), in a periodic cell of 11.07 by 11.07 Å at 90° (1.22 nm²) that is 25 Å high.", "dft": "Plane-wave PAW DFT, with a cutoff of 510 eV (around which the plane waves fade out), a 2×2 mesh of k-points shifted from Γ by 0.5 and 0.5 of a step, Gaussian smearing of 0.01 eV and a dipole correction. Each gas is one molecule in a box, at the same cutoff. Structures were converged on r²SCAN+rVV10's own forces, to 0.03 eV/Å unless a doubt says otherwise, by our optimiser, in which a learned potential only chooses the next point. Each energy is then a single point with a search for lower electronic states, magnetic ones included. The values in HSE06-D3(BJ), rev-vdW-DF2, RPBE and ωB97M-V are such single points on r²SCAN+rVV10's structures, and not those methods' own minima or saddles. RPBE has no dispersion term, so can put a state that dispersion binds, as it does a large adsorbed molecule, far too high.", "search": "Paths were searched with the potential PET-MAD (PET-MAD-S 1.6, learned from r²SCAN without spin), with D3(BJ) added. From 1 choice of reacting atoms it relaxed 240 poses with the bonds half made, tried to climb from 27 of them to saddles, and drove the bonds from 78 other starts, and found 0 paths. One of the lowest paths was then tried in DFT. A path, or another reaction altogether, may exist. Beside those counts, a second search from 28 new starts, with another learned potential, offered DFT one further path. DFT also relaxed an adsorbed form that an earlier search had met on this surface, for this step or another. That gave the adsorbed complex.", "zero_point_terms": "They are harmonic, from the vibrations of 10 atoms at and around the reacting bonds, with all the others held.", "warnings": "The optimiser's points go through the program's interface for dynamics, which can warn of a trajectory's energy whenever the search jumps to an unrelated structure. A real change of electronic state at a given structure shows against its single point, and is then listed as a doubt."}, "known_errors": ["Where 17 saddles from the same search were set against experiments, mostly for small molecules on silicon and metals, r²SCAN+rVV10's energy from the gas was off by 0.38 eV on average (70% of their mean size), and too low in 16. Against seven measured activation energies of eliminations from silanes, halodisilanes and germanes in the gas, r²SCAN+rVV10 with zero-point terms was off by 0.18 eV on average (8%), and missed our mark on the changes between like reactions (0.28 eV off, or about 100% of their mean size). On those molecules ωB97M-V (7%) and CCSD(T) (5%) met our marks. The highest step of one atom's removal didn't predict the measured activation energies of eight whole etches of Si and SiO₂, and missed our mark. Three of those, all by halogens or their atoms, had a stage for which no path to a stable product was found, and the other five were off by 0.8 eV on average (about 80%).", "In a random 44 steps with a whole barrier, a harder search from another seed moved that by a mean 0.04 eV (3%), and lowered no highest saddle by over 0.05 eV, but in two it found only a barrier 0.3 or 0.5 eV (5 or 48%) higher. Of eight with a partial or stray path, it lowered one by 1.05 eV (75% of those barriers' mean). Of 11 with no barrier, it gave a saddle in one. ", "Energies are electronic ones, extrapolated to no smearing, with no zero-point, thermal or entropy terms and no spin–orbit coupling. They hold for this slab and coverage, and the slab's size wasn't varied for this case."], "doubts": ["The alloy is one random arrangement, with each layer half Ge and every dimer Si–Ge, whereas Ge gathers at a real face."], "reacting_bonds": {"mechanism_searched": "The reacting Ge atom gains Cl, and the Si atom from which it parts gains H.", "where_the_product's_search_began": "directly", "bonds_to_form": ["Ge50–Cl81", "Si53–H82"], "bonds_to_break": ["Cl81–H82", "Ge50–Si53"]}, "outcome": "No path for this step was found, so the barrier is unknown. The search ended thus: “It reacted in another way first.” The product is the lowest that a separate search with the potential found, relaxed by DFT. That was the first search's, and a lower one was then found.", "values": [{"quantity": "barrier", "definition": "No path was found.", "eV": null}, {"quantity": "adsorption energy", "definition": "The energy of the adsorbed complex less that of the reactants apart. It's negative where the gas binds, before it reacts. Only places near the reacting sites were searched.", "eV": {"r²SCAN+rVV10": -0.2, "HSE06-D3(BJ)": -0.25, "rev-vdW-DF2": -0.19, "RPBE": 0.14, "ωB97M-V": -0.22}, "agreement": "The slab's 4 methods with dispersion agree on the sign, and span 0.06 eV, or 30% of r²SCAN+rVV10's value. RPBE, without dispersion, has the opposite sign to r²SCAN+rVV10.", "zero_point_term_to_add_eV": {"r²SCAN+rVV10": 0.03}}, {"quantity": "reaction energy", "definition": "The energy of the surface after the step less that of the reactants apart. It's negative where the step releases energy.", "eV": {"r²SCAN+rVV10": -0.63, "HSE06-D3(BJ)": -0.64, "rev-vdW-DF2": -0.59, "RPBE": -0.17, "ωB97M-V": -0.68}, "agreement": "The slab's 4 methods with dispersion agree on the sign, and span 0.09 eV, or 14% of r²SCAN+rVV10's value. RPBE, without dispersion, has the same sign as r²SCAN+rVV10.", "zero_point_term_to_add_eV": {"r²SCAN+rVV10": 0.06}}, {"quantity": "reaction energy to the lowest product found", "definition": "The same equation's energy, to the lowest product found, which was built from another form of it by exchanging the places of unlike groups on one or two atoms, and relaxed by DFT. No path to that product was calculated. This case's series take this value. Its route or site: directly. In it Ge50 is bonded to H74, Cl81, Si47 and Si42; Si53 is bonded to H82, H77, Ge46 and Ge45; Cl81 is bonded to Ge50; H82 is bonded to Si53.", "eV": {"r²SCAN+rVV10": -0.69, "HSE06-D3(BJ)": -0.71, "rev-vdW-DF2": -0.63, "RPBE": -0.13, "ωB97M-V": -0.78}, "agreement": "The slab's 4 methods with dispersion agree on the sign, and span 0.15 eV, or 22% of r²SCAN+rVV10's value. RPBE, without dispersion, has the same sign as r²SCAN+rVV10."}], "states": {"about": "All of these are r²SCAN+rVV10's, unless a key names another method. An atom's number is its place in the cell, and a bonded neighbour is any atom within about 1.3 times the sum of the covalent radii, which at a saddle can be a mere contact. Energies count from the surface before the step, with any arriving gas far away. Stiff vibrations are the harmonic ones above 1300 cm⁻¹, of the atoms around the reacting bonds alone. Bader's charges are left out where their basins were doubtful, and on a slab with covalent bonds between like atoms, where their signs can mislead. Löwdin's are on another scale, and are too positive by the electrons that their orbitals miss, as their mean shows. A slab's gap and edges are those of the whole thin slab at its k-points, surface states and underside included, so they aren't the material's own. Those points omit Γ, so they can overstate even the slab's gap, and serve only to compare states. Where a molecule has no bound empty level, its LUMO is a state of its box. The dipole is the whole cell's, and is positive where its positive end is on top.", "in_order": [{"state": "the surface before the step", "is": "a minimum", "lengths_Å": {"Ge50–Si53": 2.44}, "stiff_vibrations_per_cm": [2062, 2161], "bonded_neighbours_Å": {"Ge50": "H74 1.54, Si47 2.40, Si42 2.41, Si53 2.44", "Si53": "H77 1.49, Ge46 2.38, Ge45 2.39, Ge50 2.44"}, "loewdin_charges_e": {"Ge50": 0.02, "Si53": 0.23, "mean of all atoms": 0.03}, "gap_eV": {"r²SCAN+rVV10": 1.68, "HSE06-D3(BJ)": 2.07}, "band_edges_from_the_vacuum_eV": {"r²SCAN+rVV10": {"highest_filled": -5.06, "lowest_empty": -3.38}, "HSE06-D3(BJ)": {"highest_filled": -5.27, "lowest_empty": -3.2}}, "dipole_e_Å": 0.01}, {"state": "the arriving gas", "is": "a molecule of HCl", "lengths_Å": {"Cl81–H82": 1.28}, "stiff_vibrations_per_cm": [2972], "bonded_neighbours_Å": {"Cl81": "H82 1.28", "H82": "Cl81 1.28"}, "loewdin_charges_e": {"Cl81": -0.19, "H82": 0.28, "mean of all atoms": 0.05}, "homo_lumo_gap_eV": {"r²SCAN+rVV10": 7.77, "HSE06-D3(BJ)": 8.29}}, {"state": "the adsorbed complex", "is": "a minimum off the path, the lowest that was found with the gas whole, which may lie at another site", "energy_eV": -0.2, "lengths_Å": {"Cl81–H82": 1.29, "H82–H78": 1.85, "H82–Ge54": 2.9}, "stiff_vibrations_per_cm": [2063, 2183, 2774], "bonded_neighbours_Å": {"Ge54": "H78 1.55, Si43 2.40, Si55 2.45, Ge46 2.44", "H78": "Ge54 1.55", "Cl81": "H82 1.29", "H82": "Cl81 1.29"}, "loewdin_charges_e": {"Ge54": 0.04, "H78": -0.05, "Cl81": -0.18, "H82": 0.26, "mean of all atoms": 0.03}, "gap_eV": {"r²SCAN+rVV10": 1.67, "HSE06-D3(BJ)": 2.07}, "dipole_e_Å": -0.06}, {"state": "the surface after the step", "is": "a minimum", "energy_eV": -0.63, "lengths_Å": {"Ge50–Cl81": 2.18, "Si53–H82": 1.48, "Cl81–H82": 2.69, "Ge50–Si53": 4.38}, "stiff_vibrations_per_cm": [2042, 2168, 2239], "bonded_neighbours_Å": {"Ge50": "H74 1.54, Cl81 2.18, Si47 2.39, Si42 2.40", "Si53": "H82 1.48, H77 1.49, Ge46 2.38, Ge45 2.38", "Cl81": "Ge50 2.18", "H82": "Si53 1.48"}, "loewdin_charges_e": {"Ge50": 0.35, "Si53": 0.32, "Cl81": -0.27, "H82": -0.04, "mean of all atoms": 0.03}, "gap_eV": {"r²SCAN+rVV10": 1.71, "HSE06-D3(BJ)": 2.11}, "band_edges_from_the_vacuum_eV": {"r²SCAN+rVV10": {"highest_filled": -5.36, "lowest_empty": -3.66}, "HSE06-D3(BJ)": {"highest_filled": -5.58, "lowest_empty": -3.47}}, "dipole_e_Å": -0.2}]}, "structures": {"about": "Positions in Å of the reacting groups and the atoms that hold them, with the vacuum along +z. The minima and saddles are r²SCAN+rVV10's. The slab is periodic in its plane, so two bonded atoms may be printed a cell apart.", "the surface before the step": "Si42 6.99 6.84 13.84; Ge45 9.63 4.24 13.85; Ge46 12.35 6.99 13.92; Si47 9.78 9.61 13.91; Ge50 8.80 7.78 15.12; Si53 10.52 6.05 15.13; H74 8.37 8.15 16.55; H77 10.86 5.65 16.53", "the surface after the step": "Si42 6.93 6.85 13.85; Ge45 9.67 4.19 13.86; Ge46 12.39 6.96 13.94; Si47 9.77 9.68 13.91; Ge50 8.08 8.52 15.14; Si53 11.16 5.41 15.26; H74 7.01 9.58 15.46; H77 12.15 4.42 15.78; Cl81 8.65 7.87 17.14; H82 10.47 6.03 16.41"}, "run_times": ["search for the step's paths with the learned potential PET-MAD and D3(BJ), 2 runs (82 atoms): 4,977 to 5,614 s each on 16 vCPUs (AMD EPYC).", "starts for a second search with the learned potential PET-MAD and D3(BJ), 2 runs (82 atoms): 129 to 234 s each on 8 vCPUs (AMD EPYC, Intel Xeon).", "searches for saddles and their ends with a learned potential, and not DFT, 2 runs (82 atoms): 17 to 83 s each on one shared H100.", "single points on a second search's paths with the learned potential PET-MAD and D3(BJ), 2 runs (82 atoms): 16 to 39 s each on 4 vCPUs (AMD EPYC).", "r²SCAN+rVV10 relaxation, with the learned potential PET-MAD choosing the steps, 8 runs (80 to 82 atoms): 45 to 83 s each on 16 vCPUs (AMD EPYC, AMD EPYC 9755, Intel Xeon).", "r²SCAN+rVV10 single point, with a search for lower electronic states, 8 runs (80 to 82 atoms): 69 to 137 s each on 16 vCPUs (AMD EPYC, Intel Xeon 6975P-C).", "r²SCAN+rVV10 relaxation of a molecule in the DFT code, with the learned potential PET-MAD choosing the steps (2 atoms): 11 s on 8 vCPUs (AMD EPYC).", "r²SCAN+rVV10 single point of a molecule in the DFT code, with a search for lower electronic states (2 atoms): 14 s on 8 vCPUs (AMD EPYC).", "r²SCAN+rVV10 search for saddles and their ends in the DFT code, with the learned potential PET-MAD choosing the steps, 2 runs (82 atoms): 1,143 to 2,121 s each on 16 vCPUs (AMD EPYC).", "search for the lowest product with the learned potential PET-MAD and D3(BJ) (82 atoms): 96 s on 16 vCPUs (Intel Xeon).", "rev-vdW-DF2 single point, with a search for lower electronic states, 4 runs (80 to 82 atoms): 64 to 119 s each on 16 vCPUs (AMD EPYC, AMD EPYC 9755).", "RPBE single point, with a search for lower electronic states, 4 runs (80 to 82 atoms): 38 to 83 s each on 16 vCPUs (AMD EPYC, AMD EPYC 9755, Intel Xeon 6975P-C).", "HSE06-D3(BJ) single point, with a search for lower electronic states, 2 runs (82 atoms): 17 to 31 s each on one H100.", "ωB97M-V single point, with a search for lower electronic states, 2 runs (82 atoms): 39 to 43 s each on one H100.", "rev-vdW-DF2 single point of a molecule in the DFT code, with a search for lower electronic states (2 atoms): 8 s on 8 vCPUs (AMD EPYC).", "RPBE single point of a molecule in the DFT code, with a search for lower electronic states (2 atoms): 5 s on 8 vCPUs (AMD EPYC).", "HSE06-D3(BJ) single point of a molecule in the DFT code, with a search for lower electronic states (2 atoms): 11 s on 8 vCPUs (AMD EPYC).", "ωB97M-V single point of a molecule in the DFT code, with a search for lower electronic states (2 atoms): 29 s on 8 vCPUs (AMD EPYC).", "HSE06-D3(BJ) single point, with a search for lower electronic states, 2 runs (80 to 82 atoms): 17 to 19 s each on one H200.", "ωB97M-V single point, with a search for lower electronic states, 2 runs (80 to 82 atoms): 37 to 40 s each on one H200.", "r²SCAN+rVV10 force constants by finite differences in the DFT code, 3 runs (80 to 82 atoms): 338 to 1,088 s each on 16 vCPUs (AMD EPYC, AMD EPYC 9755).", "r²SCAN+rVV10 force constants by finite differences in the DFT code (2 atoms): 21 s on 8 vCPUs (AMD EPYC)."]}